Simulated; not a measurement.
{"formula": "YPt2In5", "space_group": "Immm", "property": "optical response and colour of a metal", "method": {"name": "r²SCAN", "program": "dft", "known_error": "In our tests on 21 metals, its reflectance near 633 nm missed the measured one by 4 percentage points in the median, but by 19 to 28 in copper, TiN and AuAl₂, and in an earlier test by 38 in VN."}, "notes": ["The spectrum is that of independent particles, without local fields or spin–orbit coupling. The free electrons' damping isn't calculated, but taken as 0.1 eV. The transitions between bands are smeared by 0.1 eV, and their lifetimes, which would smooth peaks and dips, are left out.", "A reflectance is a flat surface's at normal incidence, and the colour is that of its mirror reflection in daylight. They and ε are means over polarisations. The film is free-standing and has that mean ε, and the sunlight is AM1.5G. The sphere is far smaller than the wavelength, and a value for a range is a mean over photon energy.", "The lowest plasmon is taken as the first energy at which ε₁ rises through zero with an ε₂ under 2, or under 5 if that zero is sharp. The strongest peak of energy loss can lie far higher. Over 8 eV ε₁ often grazes zero, so the plasmon can be many eV wide, and another zero could have counted. Its energy hasn't been tested against measurement."], "structure": {"cell": {"a": 4.185, "b": 8.428, "c": 10.074}, "sites": [["Y", "2a", 0, 0, 0], ["Pt", "4j", 0.5, 0, 0.2257], ["In", "2d", 0.5, 0, 0.5], ["In", "8l", 0, 0.1897, 0.3455]], "relaxed_in": "r²SCAN", "starting_structure": "a guess, made by putting other elements into a known structure and scaling its cell"}, "values": {"unscreened_plasma_energy_of_free_electrons_eV": 4.43, "least_unscreened_plasma_energy_over_polarisations_eV": 3.96, "polarisation_of_plasmon_and_onset": "along a", "lowest_plasmon_eV": 12.56, "interband_onset_eV": null, "reflectance_percent": {"450 nm": 62, "550 nm": 64, "633 nm": 62, "650 nm": 62}, "permittivity_at_633_nm": {"ε1": -3.1, "ε2": 31}, "interband_ε2": {"0.5 eV": 62, "0.75 eV": 42, "1 eV": 35, "1.25 eV": 31, "1.5 eV": 34, "2 eV": 30, "3 eV": 14, "5 eV": 6.6}, "plasmonic_quality_−ε1/ε2_at_633_nm": 0.1, "colour_CIELAB": {"L*": 84, "a*": -3, "b*": 2, "C*": 3}, "sunlight_absorbed_by_an_opaque_piece_percent": 37, "daylight_through_a_10_nm_film_percent": 15, "width_of_hyperbolic_range_eV": 0.0, "absorption_of_a_small_sphere_in_water_um2_per_um3": {"400 to 700 nm": 13, "700 to 1350 nm": 4.3}, "mean_interband_ε2_from_800_to_2500_nm": 39}, "ground_state": {"method": "r²SCAN", "program": "dft", "energy_above_hull_meV_per_atom": 109, "magnetic_order": "none"}, "notes_on_the_results": {"notes": ["The free electrons' plasma energy is 4.43 eV (5.0 along a, 4.0 along b and 4.3 along c). The plasmon is given for light polarised along a, where the crystal conducts best. That polarisation's ε₁ first rises through zero at 1.18 eV, but with an ε₂ of 32 that is too damped to count as a plasmon. The lowest zero that is sharp, or has little loss, is the plasmon at 12.56 eV.", "For light polarised along a, the ε₂ of the transitions between bands is already over 1 at 0.3 eV, the lowest energy that is looked at, so no onset is given. A clear window, in which it stays under 1 just above the plasmon, is looked for only where the plasmon lies under 5 eV.", "At 633 nm, by axis, ε is −5.5 + 26i along a, −4.5 + 37i along b and 0.56 + 29i along c. Depending on the polarisation, it reflects 62% along a, 65% along b and 59% along c, a contrast of 6 points.", "The absorption of a small sphere of it in water has no strong, clear peak between 0.5 and 5 eV, but rises to 80 μm² per μm³ by 5 eV. The sphere's plasmon needs ε₁ near −3.5 and a small ε₂.", "From 0.76 eV to 1.97 eV, ε₁ is negative for one polarisation and positive for another. But to count as hyperbolic it has to be larger in size than ε₂ in both, and no such range is 0.05 eV wide. Within that stretch it comes nearest at 0.96 eV, where ε is −5.5 + 33i along a, 11 + 41i along b and −15 + 35i along c."]}, "run_times": {"this_property": ["r²SCAN single point with independent-particle optics (8 atoms, 375 k-points, 124 bands, k·p interpolation between the k-points): 2.0 min on 4 vCPUs (Intel Xeon)."]}}